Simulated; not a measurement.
{"formula": "Zr3Ru4Al", "space_group": "R-3m", "property": "relaxed structure and formation energy", "method": {"name": "r²SCAN", "program": "dft", "known_error": "On alloys and other crystals with few anions or none in our tests, it missed measured formation enthalpies by 0.05 eV per atom and volumes by 1.5% on average. Its competing phases and elements may have used one too. Put on one zero, their energies agreed within 0.13 meV per atom in nine of ten, but about one magnetic run in fifty ended in another state."}, "notes": ["A learned potential took the relaxation's first steps, and DFT finished it. No distortion of lower symmetry was looked for, except any that an order of spins or orbitals brings, so the crystal may be unstable against one.", "The hull is built from a list of measured and predicted phases of these elements, in the same method. Most of those were relaxed by a learned potential and then loosely by DFT, which in a few left the potential's cell as it was.", "In our tests the cohesive energies of 22 transition metals missed by 0.4 eV per atom on average, and a compound carries its elements' errors in proportion.", "The states at the Fermi level are averaged over about 0.1 eV.", "A label such as Zr1 counts that element's sites, in the structure's order.", "The formation energy is relative to ω-Zr (lower in r²SCAN than its usual form), hcp Ru and fcc Al."], "caution": "Some of these results are doubtful; see the notes after them.", "structure": {"cell": {"a": 4.52, "c": 22.154}, "sites": [["Zr", "3a", 0, 0, 0], ["Zr", "6c", 0, 0, 0.2448], ["Ru", "6c", 0, 0, 0.1245], ["Ru", "6c", 0, 0, 0.3759], ["Al", "3b", 0, 0, 0.5]], "relaxed_in": "r²SCAN", "before_relaxation": {"source": "a guess, made by putting other elements into another crystal's structure, and relaxing or resizing it with learned potentials", "space_group": "R-3m", "cell": {"a": 4.516, "c": 22.272}, "sites": [["Zr", "3a", 0, 0, 0], ["Zr", "6c", 0, 0, 0.2437], ["Ru", "6c", 0, 0, 0.1257], ["Ru", "6c", 0, 0, 0.3763], ["Al", "3b", 0, 0, 0.5]]}}, "values": {"formation_energy_eV_per_atom": -0.752, "energy_above_hull_meV_per_atom": 0, "cohesive_energy_eV_per_atom": 6.48, "band_gap_eV": 0.0, "states_at_fermi_level_per_eV_per_atom": 0.38, "unenhanced_sommerfeld_coefficient_mJ_per_K2_per_mol_of_atoms": 0.89, "density_g_per_cm3": 8.96, "volume_Å3_per_atom": 16.34, "magnetic_order": "none", "dimensions_of_bonding": 3, "is_polar": false, "nearest_neighbours_Å": {"Zr–Ru": 2.67, "Ru–Al": 2.75}, "neighbours": {"Zr1": "8 Ru (2 at 2.76 and 6 at 2.77 Å) and 6 Zr at 3.26 Å", "Zr2": "8 Ru at 2.67 to 2.90 Å, 3 Al at 3.13 Å and 3 Zr at 3.26 Å", "Ru1": "5 Zr (1 at 2.67, 3 at 2.73 and 1 at 2.76 Å), 3 Al at 2.77 Å and 6 Ru (3 at 3.18 and 3 at 3.21 Å)", "Ru2": "1 Al at 2.75 Å, 7 Zr (3 at 2.77, 3 at 2.80 and 1 at 2.90 Å) and 6 Ru (3 at 3.18 and 3 at 3.22 Å)", "Al": "8 Ru (2 at 2.75 and 6 at 2.77 Å) and 6 Zr at 3.13 Å"}, "lowest_mixture_of_other_formulas": [{"formula": "Zr5Ru6Al", "space_group": "Immm", "share_of_atoms": 0.75, "formation_energy_eV_per_atom": -0.742, "structure_is_from": "Alexandria"}, {"formula": "Ru2ZrAl", "space_group": "Fm-3m", "share_of_atoms": 0.25, "formation_energy_eV_per_atom": -0.737, "structure_is_from": "the Materials Project"}], "energy_above_that_mixture_meV_per_atom": -11}, "notes_on_the_results": {"notes": ["Learned potentials relaxed some other structures of this formula and put them higher, and DFT didn't calculate them, so one may still be lower. The nearest is in space group Pmmm, and is estimated to lie about 10 meV per atom higher.", "The relaxed crystal is itself among the listed phases, one built by analogy with a form of Zr₃Ru₄In.", "No lower state came from starting with parallel spins."]}, "run_times": {"relaxation_and_ground_state": ["The learned potential PET-MAD, first guess at the structure, which DFT may not use (8 atoms): 14 s on 4 vCPUs (AMD EPYC).", "r²SCAN single point, 5 runs (8 atoms): from 6 s (256 k-points, light settings) to 13 s (864 k-points) on 4 vCPUs (AMD EPYC), summing to 49 s.", "r²SCAN relaxation (8 atoms, 256 k-points, 5 steps): 17 s on 4 vCPUs (AMD EPYC).", "r²SCAN single point with band energies (8 atoms, 392 k-points, bands at 180 k-points): 7 s on 16 vCPUs (AMD EPYC).", "Together these used 7.2 vCPU-minutes."]}}